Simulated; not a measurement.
{"formula": "MnGa", "space_group": "C2/m", "property": "magnetic moments under pressure", "method": {"name": "r²SCAN, from cells of slightly less and more volume with the shape and atoms relaxed, at 0 K", "program": "dft", "known_error": "In our tests of r²SCAN on three strongly magnetic metals, the net moment's fall with pressure was within 12% of the measured one in two of them, but three times too small in YFe₂, and in 29 crystals whose d ln m/d ln V was 1 or more, another meta-GGA found no magnetic order in half, and typically differed by a factor of two in the rest."}, "notes": ["r²SCAN can give V, Cr or Mn moments that are too large, or that the real metal lacks, and may then make it far too soft. In one test, on ten metals in which a third or more of the atoms were of those elements and had at least 1 μB, three bulk moduli were 24 to 43% below the measured ones, and the rest within 18%.", "The remaining notes are on the crystal's structure and ground state.", "r²SCAN can give a metal moments that are too large, or that the real one lacks, and can choose the wrong order.", "r²SCAN's large moments on Mn made several metals' volumes over 5% too large in our tests."], "caution": "The crystal's structure or ground state is in some doubt; see the notes after the results.", "values": {"log_moment_slope_with_log_volume": 0.76, "hydrostatic_bulk_modulus_GPa": 91.8}, "structure": {"cell": {"a": 17.987, "b": 2.82, "c": 4.512, "beta": 90.32}, "sites": [["Mn", "4i", 0.0608, 0, 0.1895], ["Mn", "4i", 0.1848, 0, 0.5709], ["Ga", "4i", 0.3135, 0, 0.9193], ["Ga", "4i", 0.4379, 0, 0.3097]], "relaxed_in": "r²SCAN", "starting_structure": "a calculated one from the Alexandria database"}, "ground_state": {"method": "r²SCAN", "program": "dft", "energy_above_hull_meV_per_atom": 49, "magnetic_order": "antiferromagnetic"}, "notes_on_the_results": {"notes": ["With 2% less and more volume (steps of 0.02 in ln V), and the shape and atoms relaxed, in the same magnetic order, the pressure changes by +1.92 and −1.75 GPa, which is a bulk modulus of 91.8 GPa. Each 1% of volume changes a by 0.40%, b by 0.30% and c by 0.30%, and the angles too.", "The integral of the spin density's size, which is 1.88 μB per atom, changes by −1.56% when squeezed and by +1.50% when stretched, so d ln m/d ln V is 0.76.", "The remaining notes are on the crystal's structure and ground state.", "The crystal lies 49 meV per atom above another structure of this formula, one from the Materials Project in space group P4/mmm."]}, "run_times": {"this_property": ["r²SCAN relaxation in a fixed cell, 9 runs (16 atoms, 384 k-points, spin-polarised): from 34 s to 86 s (both of those: 4 steps) on 16 vCPUs, summing to 8.4 min."]}}